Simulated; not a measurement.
{"formula": "Ba3SbBO3", "space_group": "P6_3/mmc", "property": "Bader charges", "method": {"name": "r²SCAN+rVV10, with Bader's analysis of the density", "program": "our DFT code", "known_error": "In our tests on over 100 crystals, our DFT code's and VASP's mean charges of an element differed by 0.01 e in the median, and by about 0.3 e at most, in perchlorates, where our DFT code's match a calculation with all the electrons."}, "notes": ["A Bader charge is not an oxidation state: in a salt it's usually smaller, and in an alloy it also counts how the atoms share the space.", "Our own script averages the atoms' charges, and gives any maximum of the density on a bond between two like atoms of a non-metal or metalloid to those atoms.", "The values leave out spin–orbit coupling.", "The remaining notes are on the crystal's structure and ground state.", "The gap in r²SCAN+rVV10 is typically 20 to 30% too narrow, by our tests."], "values": {"mean_charges_e": {"Ba": 1.45, "Sb": -1.93, "B": 2.39, "O": -1.61}, "mean_basin_volumes_Å3": {"Ba": 27.3, "Sb": 61.6, "B": 1.9, "O": 16.6}}, "structure": {"cell": {"a": 5.571, "c": 14.535}, "sites": [["Ba", "2b", 0, 0, 0.25], ["Ba", "4f", "1/3", "2/3", 0.6094], ["Sb", "2a", 0, 0, 0], ["B", "2c", "1/3", "2/3", 0.25], ["O", "6h", 0.4774, 0.9548, 0.25]], "relaxed_in": "r²SCAN+rVV10", "starting_structure": "a calculated one, made by putting other elements into a structure from the Materials Project or the Crystallography Open Database and relaxing it with the learned potential PET-OMat"}, "ground_state": {"method": "r²SCAN+rVV10", "program": "our DFT code", "energy_above_hull_meV_per_atom": 0, "magnetic_order": "none"}, "run_times": {"this_property": ["Our DFT code, r²SCAN+rVV10 single point with Bader charges (16 atoms, 147 k-points): 34 s on 4 vCPUs (AMD EPYC)."]}}